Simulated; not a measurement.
{"formula": "BaSrGa", "space_group": "I4mm", "property": "relaxed structure and formation energy", "method": {"name": "r²SCAN+rVV10", "program": "dft", "known_error": "On layered crystals in our tests, it missed measured formation enthalpies by 0.08 eV per atom and volumes by 1.9% on average. Its competing phases and elements may have used any of our builds. Put on one zero, their energies agreed within 0.13 meV per atom in nine of ten, but about one magnetic run in fifty ended in another state."}, "notes": ["A learned potential took the relaxation's first steps, and DFT finished it. No distortion of lower symmetry was looked for, except any that an order of spins or orbitals brings, so the crystal may be unstable against one.", "The hull is built from a list of measured and predicted phases of these elements, in the same method. Most of those were relaxed by a learned potential and then loosely by DFT, which in a few left the potential's cell as it was.", "The states at the Fermi level are averaged over about 0.1 eV."], "caution": "Some of these results are doubtful; see the notes after them.", "structure": {"cell": {"a": 4.018, "c": 14.702}, "sites": [["Ba", "2a", 0, 0, 0], ["Sr", "2a", 0, 0, 0.2519], ["Ga", "2a", 0, 0, 0.6368]], "relaxed_in": "r²SCAN+rVV10", "before_relaxation": {"source": "a calculated one from the Alexandria database", "space_group": "I4mm", "cell": {"a": 4.072, "c": 14.609}, "sites": [["Ba", "2a", 0, 0, 0], ["Sr", "2a", 0, 0, 0.2562], ["Ga", "2a", 0, 0, 0.6385]]}}, "values": {"formation_energy_eV_per_atom": -0.314, "energy_above_hull_meV_per_atom": 37, "cohesive_energy_eV_per_atom": 2.71, "band_gap_eV": 0.0, "states_at_fermi_level_per_eV_per_atom": 0.65, "unenhanced_sommerfeld_coefficient_mJ_per_K2_per_mol_of_atoms": 1.53, "density_g_per_cm3": 4.12, "volume_Å3_per_atom": 39.57, "magnetic_order": "ferromagnetic", "kind_of_order_is_decided_in_this_method": false, "net_moment_μB_per_formula_unit": 0.23, "dimensions_of_bonding": 2, "is_polar": true, "nearest_neighbours_Å": {"Sr–Ga": 3.31, "Ba–Ga": 3.48}, "neighbours": {"Ba": "4 Ga at 3.48 Å, 1 Sr at 3.70 Å and 4 Ba at 4.02 Å", "Sr": "4 Ga at 3.31 Å, 1 Ba at 3.70 Å and 4 Sr at 4.02 Å", "Ga": "4 Sr at 3.31 Å and 4 Ba at 3.48 Å"}, "lowest_mixture_of_other_formulas": [{"formula": "Sr8Ga7", "space_group": "P2_13", "share_of_atoms": 0.56, "formation_energy_eV_per_atom": -0.483, "structure_is_from": "the Materials Project"}, {"formula": "Ba13Sr2", "space_group": "P-1", "share_of_atoms": 0.26, "formation_energy_eV_per_atom": -0.021, "structure_is_from": "Alexandria"}, {"formula": "Ba3Ga2", "space_group": "C2/c", "share_of_atoms": 0.18, "formation_energy_eV_per_atom": -0.416, "structure_is_by_analogy": true}], "energy_above_that_mixture_meV_per_atom": 37}, "notes_on_the_results": {"notes": ["The strongest bonds, judged by their lengths, form layers, and the shortest contact between those is Ba–Sr at 4.62 Å.", "The formation energy is relative to bcc Ba, fcc Sr (ferromagnetic in r²SCAN+rVV10, unlike the real metal; the moments lower that metal by about 8 meV per Sr atom) and α-Ga.", "Another structure of this formula, one from Alexandria in space group C2/m, lies 2 meV per atom below the crystal, which counts as a tie, and has nearly the same volume.", "The magnetic order is undecided, since no order with opposed spins was tried. DFT often gives a metal weak moments that the real one lacks, so this one's may not be real."]}, "run_times": {"relaxation_and_ground_state": ["The learned potential PET-MAD, first guess at the structure, which DFT may not use (3 atoms): 11 s on 4 vCPUs (AMD EPYC).", "r²SCAN+rVV10 single point, 4 runs (3 atoms): from 6 s (288 k-points, light settings) to 15 s (288 k-points, spin-polarised, light settings) on 4 vCPUs (AMD EPYC), summing to 37 s.", "r²SCAN+rVV10 relaxation, 2 runs (3 atoms, spin-polarised, 5 steps): 14 s (400 k-points) and 28 s (1,728 k-points) on 16 vCPUs (AMD EPYC).", "r²SCAN+rVV10 single point with band energies (3 atoms, 1,728 k-points, bands at 172 k-points, spin-polarised): 27 s on 16 vCPUs (AMD EPYC).", "Together these used 22 vCPU-minutes."]}}